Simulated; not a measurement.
{"formula": "CaLa2N2", "space_group": "Immm", "property": "a calculation that gave no result", "of": {"calculation": "magnetocrystalline anisotropy", "settings": {"functional": "r2SCAN", "self-consistent": false}}, "method": {"name": "magnetocrystalline anisotropy, for the crystal as relaxed in r²SCAN", "program": "dft"}, "caution": "The crystal's structure or ground state is in some doubt; see the notes after the results.", "structure": {"cell": {"a": 3.662, "b": 5.413, "c": 11.102}, "sites": [["Ca", "2a", 0, 0, 0], ["La", "4i", 0, 0, 0.3158], ["N", "4j", 0.5, 0, 0.1737]], "relaxed_in": "r²SCAN", "starting_structure": "a calculated one from the Alexandria database"}, "ground_state": {"method": "r²SCAN", "program": "dft", "energy_above_hull_meV_per_atom": 109, "magnetic_order": "ferromagnetic", "kind_of_order_is_decided_in_this_method": false}, "notes_on_the_results": {"notes": ["The anisotropy is not settled, since the spins' response to spin–orbit coupling could not be solved.", "The remaining notes are on the crystal's structure and ground state.", "The magnetic order is undecided, since no order with opposed spins was tried. DFT often gives a metal weak moments that the real one lacks, so this one's may not be real."]}, "run_times": {"this_calculation": ["r²SCAN single point with force-theorem magnetic anisotropy, stopped by an error (5 atoms, 384 k-points, spin-polarised): 33 s on 16 vCPUs (Intel Xeon)."]}}